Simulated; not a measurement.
{"formula": "HfV2F8", "space_group": "C2/m", "property": "lattice thermal conductivity", "of": {"temperature_K": 600}, "method": {"name": "the phonons' Boltzmann equation with three-phonon, four-phonon and isotope scattering but none by spins, and wave-like tunnelling between branches, on forces from r²SCAN+U", "program": "The DFT code, phono3py 4.13 and FourPhonon 1.3, with our own scripts for the force constants", "known_error": "In our test of r²SCAN near 300 K on 7 crystals with such strongly damped phonons, it was typically a factor of 1.4 from the measured value, and mostly too low. None of those was a metal or a magnet, or held hydrogen."}, "notes": ["The crystal is taken as perfectly ordered, and any mixing of its elements on one kind of site, as in a solid solution, would usually lower the conductivity, and greatly if their masses differ widely.", "The conductivity is a mean over directions, for the perfect lattice as it is at 0 K, whether or not that survives to this temperature.", "The force constants were fitted to the forces in 128 randomly displaced supercells, with Born charges found by perturbation theory with PBEsol+U, on the crystal as relaxed in that, with a U of 2.4 eV on V.", "The forces are those of the antiferromagnetic state that was calculated, at 0 K. Heat that the spins carry is left out, and so is their scattering of phonons. That scattering would lower the lattice's part, above all where the spins are disordered. In our test at 300 K, MnF₂, MnO and MnTe, and NiO and Fe₂O₃ with a U, came out at 0.7 to 1.4 times their measured conductivities, but Cr₂O₃ at 3.4 times.", "The strongest bonds set the cubic forces' share, which says little of a loosely held atom.", "The carriers' medians are weighted by the heat that each mode carries, and that of the free path needn't be the product of the other two. These medians follow whichever modes still carry the heat, so more scattering can raise them.", "Branches are counted from the lowest at each wavevector.", "The phonons' mesh has 770 wavevectors, and a listed mode's share of the heat is that of all its equivalent wavevectors together. The modes nearest Γ also stand for the longer waves that the mesh misses, so their shares, and those of the lowest frequencies, depend on the mesh. The four-phonon rates are sampled at random, so the lifetime and share of a mode that is scattered mostly that way can be far off.", "Tunnelling between branches is in the conductivity, and is left out of the shares of the heat and of the medians.", "An element's sites are numbered in the order in which the structure lists them.", "The heat capacity and the diffusivity too are the vibrations' alone.", "Wavevectors q are in the reciprocal axes of the conventional cell.", "The values leave out spin–orbit coupling.", "The remaining notes are on the crystal's structure and ground state.", "In our tests on five chlorides and bromides, the gap in r²SCAN with a U was up to 1.5 eV too narrow. We have tested no fluoride, whose gap may be several eV too narrow.", "r²SCAN+U can choose the wrong magnetic order, or give one to a crystal that really has none."], "caution": "Some of these results are doubtful; see the notes after them.", "values": {"conductivity_W_per_m_K": 2.5, "conductivity_by_axis_W_per_m_K": {"a": 2.0, "b": 3.1, "c": 2.5}, "principal_conductivities_W_per_m_K": [1.7, 2.7, 3.1], "isotopically_pure_conductivity_W_per_m_K": 2.5, "conductivity_in_100_nm_grains_W_per_m_K": 2.2, "conductivity_by_axis_within_one_100_nm_grain_W_per_m_K": {"a": 1.7, "b": 2.6, "c": 2.3}, "frequency_below_which_heat_is_carried_in_100_nm_grains_cm-1": {"50%": 57, "90%": 210}, "percent_of_heat_by_the_lowest_three_branches_in_100_nm_grains": 70, "lattice_thermal_diffusivity_mm2_per_s": 0.84, "isochoric_heat_capacity_MJ_per_m3_K": 2.99, "heat_carriers": {"median_free_path_nm": 11, "median_speed_km_per_s": 2.5, "median_lifetime_ps": 3.6, "percent_of_heat_capacity_that_carries_half_the_heat": 1.0}, "frequency_below_which_heat_is_carried_cm-1": {"50%": 52, "90%": 189}, "percent_of_heat_by_frequency_cm-1": {"0 to 50": 47, "50 to 100": 31, "100 to 150": 8, "150 to 200": 5, "200 to 250": 3, "250 to 300": 2, "over 300": 4}, "percent_of_heat_by_branch": {"1": 24, "2": 32, "3": 19, "4": 3, "5": 3, "6": 2, "7 to 33": 17}, "modes_that_carry_the_most_heat": [{"branch": 3, "at": "q = (1/5, 1/7, 0)", "equivalent_wavevectors": 4, "frequency_cm-1": 46, "speed_km_per_s": 5.4, "lifetime_ps": 7.2, "percent_of_heat": 2.5}, {"branch": 3, "at": "q = (0, 1/7, 0)", "equivalent_wavevectors": 2, "frequency_cm-1": 43, "speed_km_per_s": 6.1, "lifetime_ps": 8.5, "percent_of_heat": 2.1}, {"branch": 1, "at": "q = (0, 0, 1/11)", "equivalent_wavevectors": 2, "frequency_cm-1": 12, "speed_km_per_s": 2.6, "lifetime_ps": 38, "percent_of_heat": 1.9}, {"branch": 1, "at": "q = (0, 1/7, 1/11)", "equivalent_wavevectors": 4, "frequency_cm-1": 17, "speed_km_per_s": 2.5, "lifetime_ps": 26, "percent_of_heat": 1.9}, {"branch": 3, "at": "q = (0, 1/7, 1/11)", "equivalent_wavevectors": 4, "frequency_cm-1": 48, "speed_km_per_s": 5.0, "lifetime_ps": 5.6, "percent_of_heat": 1.7}, {"branch": 2, "at": "q = (1/5, 1/7, 0)", "equivalent_wavevectors": 4, "frequency_cm-1": 33, "speed_km_per_s": 3.8, "lifetime_ps": 9.4, "percent_of_heat": 1.6}, {"branch": 2, "at": "q = (1/5, 0, 0)", "equivalent_wavevectors": 2, "frequency_cm-1": 12, "speed_km_per_s": 1.7, "lifetime_ps": 77, "percent_of_heat": 1.6}, {"branch": 3, "at": "q = (1/5, 0, 0)", "equivalent_wavevectors": 2, "frequency_cm-1": 34, "speed_km_per_s": 4.8, "lifetime_ps": 9.3, "percent_of_heat": 1.5}], "heat_capacity_weighted_anharmonic_linewidth_percent_of_frequency": 6.8, "cubic_forces_at_classical_thermal_displacements_percent_of_harmonic": 29, "four_phonon_percent_of_heat_carrying_phonons_scattering": 22, "tunnelling_percent_of_conductivity": 22}, "structure": {"cell": {"a": 9.569, "b": 7.087, "c": 4.289, "beta": 93.86}, "sites": [["Hf", "2a", 0, 0, 0], ["V", "4i", 0.3823, 0, 0.7372], ["F", "4i", 0.1667, 0, 0.7446], ["F", "4i", 0.3998, 0, 0.2404], ["F", "8j", 0.0986, 0.2075, 0.246]], "relaxed_in": "r²SCAN+U (U = 1 eV on V)", "starting_structure": "a calculated one from the Alexandria database"}, "ground_state": {"method": "r²SCAN+U", "program": "dft", "energy_above_hull_meV_per_atom": 58, "magnetic_order": "antiferromagnetic"}, "notes_on_the_results": {"notes": ["The direction of the lowest principal value lies 26° from the normal to b and c.", "The conductivity would be 24% higher without four-phonon scattering, and unchanged in the relaxation-time approximation.", "Our own correction for the longest sound waves, which phono3py's mesh samples poorly, gives 9% of the conductivity.", "The grains' walls are taken to scatter every phonon. The conductivity in grains includes 0.55 W/(m K) of tunnelling, which was calculated again with the walls' scattering added to the modes' widths. The values by axis within one grain include tunnelling.", "Tunnelling isn't calculated again for the mean values without four-phonon scattering and with one isotope of each element, but is held at 0.55 W/(m K).", "By the fitted force constants, the lowest optical mode at Γ is 90 cm⁻¹, with 99% of its kinetic energy on F (58% on F3 and 33% on F1); and the lowest mode of the waves that double the cell, at q = (1/2, 1/2, 0), is 38 cm⁻¹, with 76% of its kinetic energy on Hf and 20% on F (16% on F3). Under 40 cm⁻¹ the fit can be off by tens of cm⁻¹, and can hide a weak instability. A mode can be low because its atoms are heavy, so these shares needn't show which atom is held most loosely.", "At 600 K its phonons are strongly damped. Heat then also shifts their frequencies, which is left out, and can change the value by a third or more.", "A separate calculation of its harmonic spectrum, by frozen waves, found no imaginary mode at its own wavevectors."]}, "run_times": {"this_property": ["Drawing of randomly displaced supercells: 2 s on 4 vCPUs (AMD EPYC).", "r²SCAN+U single point, 84 runs (spin-polarised): from 7 s (55 atoms, 4 k-points) to 51 s (55 atoms, 2×2×2 k-mesh) on 16 vCPUs, summing to 28 min.", "r²SCAN+U single point, 48 runs (spin-polarised): from 20 s (33 atoms, 4 k-points) to 64 s (33 atoms, 2×2×2 k-mesh) on 4 vCPUs (Intel Xeon), summing to 28 min.", "PBEsol+U single point, 2 runs (11 atoms, spin-polarised): 16 s (72 k-points) and 56 s (288 k-points) on 4 vCPUs (Intel Xeon).", "PBEsol+U relaxation (11 atoms, 72 k-points, spin-polarised, 5 steps): 31 s on 4 vCPUs (Intel Xeon).", "PBEsol+U single point with band energies, 2 runs (11 atoms, 288 k-points, spin-polarised): 12 s (bands at 35 k-points) and 15 s (bands at 125 k-points) on 16 vCPUs.", "PBEsol+U DFPT permittivity and Born charges with their ground state (11 atoms, 120 k-points, further k-points of its own for the field's response, spin-polarised): 39 s on 16 vCPUs (Intel Xeon).", "phono3py and FourPhonon, phonon Boltzmann transport with three-phonon scattering and randomly sampled four-phonon processes, after a fit of force constants to given forces (11 atoms, 770 three-phonon q-points): 4.5 min on 16 vCPUs (AMD EPYC).", "Together these used 11 vCPU-hours."]}}